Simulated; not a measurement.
{"formula": "GaAlSe3", "space_group": "Cc", "property": "orbital make-up of the electronic states", "method": {"name": "r²SCAN+rVV10, with Löwdin's projections of the states", "program": "our DFT code", "known_error": "In our tests on 61 crystals, our DFT code and VASP agreed within 0.05 eV on a centre and 1 point on a share nine times in ten, but another choice of orbitals often changes a share by 10 to 60% of itself, and typically moves a centre by 0.1 eV, or by 0.3 for an early metal's d and 0.7 for a metal's p."}, "notes": ["Our DFT code projects the states on free atoms' orbitals, made orthogonal by Löwdin's method, and our own script averages over energy, so counts and shares are approximate.", "A shell's centre is the mean energy of the middle 80% of its filled states, over all its element's atoms, and its marks are the means around their 10% and 90% points. Its count includes its share of the bonds, so a formally empty shell has one too.", "Energies are from the valence-band top, and states are counted down to −17 eV. A shell may have gaps between its marks, so its centre is a mean and needn't be a level. Weight in a distant band can pull a mark far out, and the centre too.", "The shares of the highest filled and the lowest empty state are means over any states that are degenerate with them. Those within 0.3 eV can differ, since a flatter band nearby can outweigh that state.", "The rest of the states lies in shells that aren't named, such as most elements' outer s, or in no orbital, as between the atoms.", "These states are calculated without spin–orbit coupling, which would split Se 4p.", "The remaining notes are on the crystal's structure and ground state.", "The gap in r²SCAN+rVV10 is typically 20 to 30% too narrow, by our tests."], "values": {"filled_shells": {"Ga 4s": {"electrons_per_atom": 1.0, "centre_eV": -7.22, "lower_mark_eV": -13.5, "upper_mark_eV": -4.3}, "Ga 4p": {"electrons_per_atom": 1.7, "centre_eV": null, "lower_mark_eV": null, "upper_mark_eV": -1.8}, "Al 3p": {"electrons_per_atom": 1.7, "centre_eV": null, "lower_mark_eV": null, "upper_mark_eV": -1.8}, "Se 4p": {"electrons_per_atom": 4.5, "centre_eV": -2.62, "lower_mark_eV": -5.6, "upper_mark_eV": -0.6}}, "shares_within_0.3_eV_of_the_valence_band_top_percent": {"Se 4p": 93, "Ga 4p": 2, "Al 3p": 2, "the rest": 3}, "shares_within_0.3_eV_of_the_conduction_band_bottom_percent": {"Ga 4s": 36, "Se 4p": 29, "Ga 4p": 10, "Al 3p": 8, "the rest": 17}, "shares_of_the_highest_filled_state_percent": {"Se 4p": 94, "Ga 4p": 1, "Al 3p": 1, "the rest": 3}, "shares_of_the_lowest_empty_state_percent": {"Ga 4s": 40, "Se 4p": 26, "Al 3p": 10, "Ga 4p": 9, "the rest": 16}}, "structure": {"cell": {"a": 6.671, "b": 11.716, "c": 6.65, "beta": 108.49}, "sites": [["Ga", "4a", 0, 0.2474, 0], ["Al", "4a", 0.0306, 0.4149, 0.5039], ["Se", "4a", 0.3705, 0.0779, 0.6206], ["Se", "4a", 0.3886, 0.2572, 0.1124], ["Se", "4a", 0.3965, 0.4163, 0.6419]], "relaxed_in": "r²SCAN+rVV10", "starting_structure": "a calculated one, made by putting other elements into a structure from the Materials Project or the Crystallography Open Database and relaxing it with the learned potential PET-OMat"}, "ground_state": {"method": "r²SCAN+rVV10", "program": "our DFT code", "energy_above_hull_meV_per_atom": 5, "magnetic_order": "none"}, "notes_on_the_results": {"notes": ["Part of Ga 4p lies far down, among the s bands, which pull its lower mark down to −13.2 eV, and can pull its centre too, which comes out at −5.56 eV, so neither is given as a value.", "Part of Al 3p lies far down, among the s bands, which pull its lower mark down to −13.3 eV, and can pull its centre too, which comes out at −5.87 eV, so neither is given as a value."]}, "run_times": {"this_property": ["Our DFT code, r²SCAN+rVV10 single point with density of states (10 atoms, 100 k-points, 900-point k-mesh for the density of states): 60 s on 16 vCPUs (AMD EPYC)."]}}